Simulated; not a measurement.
{"formula": "Sc2Co2Sn", "space_group": "Immm", "property": "optical response and colour of a metal", "method": {"name": "r²SCAN", "program": "dft", "known_error": "In our tests on 21 metals, its reflectance near 633 nm missed the measured one by 4 percentage points in the median, but by 19 to 28 in copper, TiN and AuAl₂, and in an earlier test by 38 in VN."}, "notes": ["The spectrum is that of independent particles, without local fields or spin–orbit coupling. The free electrons' damping isn't calculated, but taken as 0.1 eV. The transitions between bands are smeared by 0.1 eV, and their lifetimes, which would smooth peaks and dips, are left out.", "A reflectance is a flat surface's at normal incidence, and the colour is that of its mirror reflection in daylight. They and ε are means over polarisations. The film is free-standing and has that mean ε, and the sunlight is AM1.5G. The sphere is far smaller than the wavelength, and a value for a range is a mean over photon energy.", "These are the figures of the magnetic order that is given, and can change much with that order. The plasma energy and colour can be far off if the moments are false.", "The lowest plasmon is taken as the first energy at which ε₁ rises through zero with an ε₂ under 2, or under 5 if that zero is sharp. The strongest peak of energy loss can lie far higher. Over 8 eV ε₁ often grazes zero, so the plasmon can be many eV wide, and another zero could have counted. Its energy hasn't been tested against measurement.", "The remaining notes are on the crystal's structure and ground state.", "r²SCAN puts the magnetic metals Cr, Fe and Co too low in energy beside many of their compounds, so one that has been made can seem unstable, most of all where that element is among its competing phases.", "r²SCAN can give a metal moments that are too large, or that the real one lacks, and can choose the wrong order."], "structure": {"cell": {"a": 4.201, "b": 5.28, "c": 7.782}, "sites": [["Sc", "4i", 0, 0, 0.2938], ["Co", "4g", 0, 0.2922, 0], ["Sn", "2b", 0, 0.5, 0.5]], "relaxed_in": "r²SCAN", "starting_structure": "a calculated one from the Alexandria database"}, "values": {"unscreened_plasma_energy_of_free_electrons_eV": 3.1, "least_unscreened_plasma_energy_over_polarisations_eV": 1.97, "polarisation_of_plasmon_and_onset": "along a", "lowest_plasmon_eV": 14.18, "interband_onset_eV": null, "reflectance_percent": {"450 nm": 51, "550 nm": 51, "633 nm": 52, "650 nm": 53}, "permittivity_at_633_nm": {"ε1": 2.9, "ε2": 20}, "interband_ε2": {"0.5 eV": 45, "0.75 eV": 38, "1 eV": 29, "1.25 eV": 27, "1.5 eV": 27, "2 eV": 19, "3 eV": 13, "5 eV": 7.9}, "colour_CIELAB": {"L*": 77, "a*": 0, "b*": 0, "C*": 0}, "sunlight_absorbed_by_an_opaque_piece_percent": 45, "daylight_through_a_10_nm_film_percent": 23, "width_of_hyperbolic_range_eV": 0.0, "absorption_of_a_small_sphere_in_water_um2_per_um3": {"400 to 700 nm": 15, "700 to 1350 nm": 5.1}, "mean_interband_ε2_from_800_to_2500_nm": 32}, "ground_state": {"method": "r²SCAN", "program": "dft", "energy_above_hull_meV_per_atom": 81, "magnetic_order": "ferromagnetic"}, "notes_on_the_results": {"notes": ["The free electrons' plasma energy is 3.10 eV (4.4 along a, 2.0 along b and 2.3 along c). The plasmon is given for light polarised along a, where the crystal conducts best. That polarisation's ε₁ first rises through zero at 1.01 eV, but with an ε₂ of 18 that is too damped to count as a plasmon. The lowest zero that is sharp, or has little loss, is the plasmon at 14.18 eV.", "For light polarised along a, the ε₂ of the transitions between bands is already over 1 at 0.3 eV, the lowest energy that is looked at, so no onset is given. A clear window, in which it stays under 1 just above the plasmon, is looked for only where the plasmon lies under 5 eV.", "At 633 nm, by axis, ε is −2.9 + 17i along a, 10 + 26i along b and 1.4 + 15i along c. Depending on the polarisation, it reflects 55% along a, 53% along b and 48% along c, a contrast of 7 points.", "The absorption of a small sphere of it in water has no strong, clear peak between 0.5 and 5 eV, but rises to 68 μm² per μm³ by 5 eV. The sphere's plasmon needs ε₁ near −3.5 and a small ε₂.", "From 1.60 eV to 3.27 eV, ε₁ is negative for one polarisation and positive for another, and that is the widest of several such stretches. But to count as hyperbolic it has to be larger in size than ε₂ in both, and no such range is 0.05 eV wide. Within that stretch it comes nearest at 2.96 eV, where ε is 3.2 + 12i along a, −6.5 + 16i along b and −3.0 + 14i along c."]}, "run_times": {"this_property": ["r²SCAN single point with independent-particle optics (5 atoms, 1,440 k-points, 83 bands, k·p interpolation between the k-points, spin-polarised): 69 s on 16 vCPUs (AMD EPYC)."]}}